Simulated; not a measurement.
{"formula": "Cr2(PO4)(P2O7)", "space_group": "C2/c", "property": "effective masses", "method": {"name": "r²SCAN+U without spin–orbit coupling or phonons, as the bare bands' conductivity masses, averaged over each edge's carriers at 300 K", "program": "The DFT code and BoltzTraP2 26.3.1", "known_error": "Our tests don't cover masses that fail their checks, or that are from a gap under 0.1 eV."}, "notes": ["Carrier masses, by BoltzTraP2 on the DFT code's bands in r²SCAN+U without spin–orbit coupling, whose gap is 0.08 eV. They are averaged over the carriers in all of a band edge's valleys at 300 K, with one relaxation time. Below, k is in the reciprocal axes of the conventional cell. The figures in these notes are only a guide, and aren't given as values.", "Values are capped at 50 mₑ. A heavier mass is only rough, and the interpolation's noise can make it far too light.", "These masses can depend strongly on the U, and with the same U two codes differed by a quarter in one of our tests. Real carriers in such a crystal may hop as small polarons, which are left out.", "The remaining notes are on the crystal's structure and ground state.", "In our tests on oxides, the gap in r²SCAN with a U missed measured ones by 0.5 eV on average, and was about as often too wide as too narrow.", "r²SCAN+U can choose the wrong magnetic order, or give one to a crystal that really has none."], "caution": "Some of these results are doubtful; see the notes after them.", "structure": {"cell": {"a": 11.436, "b": 8.37, "c": 8.713, "beta": 113.72}, "sites": [["Cr", "8f", 0.1259, 0.2392, 0.0391], ["P", "4e", 0, 0.0426, 0.25], ["P", "8f", 0.1097, 0.4364, 0.7099], ["O", "4e", 0, 0.4796, 0.25], ["O", "8f", 0.0446, 0.3232, 0.5652], ["O", "8f", 0.0769, 0.056, 0.9047], ["O", "8f", 0.0949, 0.1474, 0.2122], ["O", "8f", 0.1856, 0.4329, 0.1754], ["O", "8f", 0.1901, 0.3417, 0.8718]], "relaxed_in": "r²SCAN+U (U = 1 eV on Cr)", "starting_structure": "a calculated one from the Materials Project"}, "values": {"electron_mass_mₑ": null, "hole_mass_mₑ": null}, "ground_state": {"method": "r²SCAN+U", "program": "dft", "energy_above_hull_meV_per_atom": 12, "magnetic_order": "ferromagnetic", "kind_of_order_is_decided_in_this_method": false}, "notes_on_the_results": {"notes": ["Electrons, whose edge lies at Γ: 2.22 mₑ along c, 6.30 along b and 240 normal to the bc plane, with a harmonic mean of 4.90. Their density-of-states mass, that of one band with both spins which would hold as many carriers as all their valleys do, is 4.37 mₑ. At the edge's own wavevector, the next band of its spin lies 0.31 eV higher. Among the states within 0.1 eV of the edge, that vertical distance falls to about 0.14 eV. The other spin's edge lies about 3.28 eV higher.", "Holes, whose edge lies at a point near k = (0, 0.51, 0): 4.71 mₑ at 11° from c, 6.30 along b and 12.5 at 11° from the normal to the bc plane, with a harmonic mean of 6.65. Their density-of-states mass, that of one band with both spins which would hold as many carriers as all their valleys do, is 7.17 mₑ. At the edge's own wavevector, the next band of its spin lies 0.24 eV lower. Among the states within 0.1 eV of the edge, that vertical distance falls to zero. The other spin's edge lies about 0.79 eV lower.", "With a gap under 0.1 eV the masses are unsure, since a slight error in the levels could close it, or change a light mass greatly.", "The remaining notes are on the crystal's structure and ground state.", "The magnetic order is undecided, since the lowest states are too close to rank with confidence."]}, "run_times": {"this_property": ["r²SCAN+U single point with band energies, 5 runs (32 atoms, 288 k-points, spin-polarised): from 65 s (bands at 46 k-points) to 2.8 min (bands at 320 k-points) on 16 vCPUs (AMD EPYC), summing to 9.6 min.", "BoltzTraP2, band interpolation and Boltzmann transport (32 atoms, 8 bands, 378 irreducible k-points): 5 s on 4 vCPUs (Intel Xeon).", "Together these used 2.6 vCPU-hours."]}}